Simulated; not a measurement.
{"formula": "V5Mn4Ga", "space_group": "P4/mmm", "property": "magnetic ground state among collinear orders", "method": {"name": "r²SCAN", "program": "dft", "known_error": "On metals of V to Ni other than oxides and halides in our tests, it told rightly whether a magnet has a net moment or is an antiferromagnet in 82 of 96, made strong magnets' net moments 14% too large on average, and gave moments to 13 of 22 that have no magnetic order. Its competing phases and elements may have used any of our builds. Put on one zero, their energies agreed within 0.13 meV per atom in nine of ten, but about one magnetic run in fifty ended in another state."}, "notes": ["The moments are spins alone, and a site's is that within a sphere whose radius is about 0.4 of its atom's shortest bond.", "A label such as V1 counts that element's sites, in the structure's order.", "Plain r²SCAN's moments in the antiferromagnetic metals that we tested were about right where the measured ones are large, but 1 to 2 μB too high where those are about 2 μB or less. Plain r²SCAN also gives moments, small or large, to many metals that have no magnetic order.", "r²SCAN's large moments on V made several metals' volumes over 5% too large in our tests."], "caution": "Some of these results are doubtful; see the notes after them.", "structure": {"cell": {"a": 3.019, "c": 14.972}, "sites": [["V", "1a", 0, 0, 0], ["V", "2g", 0, 0, 0.1973], ["V", "2g", 0, 0, 0.393], ["Mn", "2h", 0.5, 0.5, 0.0994], ["Mn", "2h", 0.5, 0.5, 0.2989], ["Ga", "1d", 0.5, 0.5, 0.5]], "relaxed_in": "r²SCAN", "starting_structure": "a calculated one from the Alexandria database"}, "values": {"magnetic_order": "antiferromagnetic", "kind_of_order_is_decided_in_this_method": false, "net_moment_μB_per_formula_unit": 0.0, "site_moments_μB": {"V1": [2.04, -2.04], "V2": [2.04, -2.04], "V3": [2.04, -2.04], "Mn1": [2.77, -2.77], "Mn2": [2.72, -2.72]}, "list_of_orders": [{"order": "the ground state's order (spins opposed in all of the Mn2–V3 pairs at 2.55 Å, all of the Mn1–V1 pairs at 2.59 Å, all of the Mn2–V2 pairs at 2.60 Å, none of the Mn1–Mn2 pairs at 2.98 Å and all of the V3–V3 pairs at 3.25 Å)", "energy_meV_per_magnetic_atom": -3.0}, {"order": "Mn opposed to V (spins opposed in all of the Mn2–V3 pairs at 2.55 Å, all of the Mn1–V1 pairs at 2.59 Å, all of the Mn2–V2 pairs at 2.60 Å, none of the Mn1–Mn2 pairs at 2.98 Å and none of the V3–V3 pairs at 3.25 Å)", "energy_meV_per_magnetic_atom": 0}, {"order": "spins opposed in all of the Mn2–V3 pairs at 2.55 Å, all of the Mn2–V2 pairs at 2.60 Å, none of the Mn1–Mn2 pairs at 2.98 Å and all of the V3–V3 pairs at 3.25 Å (2.0 μB on only 4/5 of the V)", "energy_meV_per_magnetic_atom": 71}]}, "ground_state": {"method": "r²SCAN", "program": "dft", "energy_above_hull_meV_per_atom": 48}, "notes_on_the_results": {"notes": ["By their coarse meshes of k-points, the list's energies can be several meV off.", "The magnetic order is undecided, since the lowest states are too close to rank with confidence. One of them has a net moment of 1.4 μB per formula unit, and the values are for another. Spins are opposed in all of the Mn2–V3 pairs at 2.56 Å and in all of the Mn1–V2 pairs at 2.59 Å. The spins form alternating (001) layers, 1.4 to 3.2 Å apart.", "This is the lowest state found from 83 collinear starts. The list's distances and energies, per V or Mn atom, are from rougher runs with fewer k-points, on the structure relaxed from parallel spins. With the two compared states relaxed and with the full k-points, this state lies 3.0 meV per V or Mn atom below the state that parallel spins led to. Some spins of a parallel start turned over by themselves, so there is no relaxed parallel state to compare with. The list leaves out further states, from +71 up."]}}